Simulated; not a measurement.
{"series": "Gases splitting across Si–O in borophosphosilicate glass with three B and two P to 14 Si", "what_changes": "the gas", "about": "These values are gathered from the members' own records, and the series may have further members that aren't given here. A pair of members is compared in the methods that have both. The methods disagree on it if two put it in opposite orders, each by more than any stated margin, and it's otherwise too close to tell if one is within that margin. Signs are counted likewise. A percentage is null where the mean size is within the margin. Agreement between methods doesn't show that they're right.", "quantities": [{"quantity": "the lowest top over the free gas, in eV", "methods_and_checks": ["Plane-wave PAW DFT in VASP 6.6.1, at Γ, in periodic amorphous cells with no surface, which a learned potential quenched or annealed and DFT relaxed. The learned potential PET-MAD searched the bonds, and r²SCAN+rVV10 repeated a few. The other methods are single points at its structures. A molecule H–Y splits across a bond M–X, to give M–Y and X–H. It reacts, with no second one to help it, and energies have no zero-point term. A top is a path's highest saddle, and its barrier counts from the lowest minimum found before it, inside the film. A lowest value is among the few bonds that DFT repeated, and a typical one is a mean over about three near the potential's median. Energies over the free gas include the strain of making room in a cell of fixed volume, which a surface would spare, and which can outweigh the bonds' own energies in a dense film or for a large molecule. At a metal, Y usually ends among several cations, of which M is only one and needn't be the nearest, so a film's different bonds can give much the same products. In a silicate X may have no second Si, so that the reaction there cuts no bridge between two Si. These reactions missed our thin check against measurements: the lowest energies of reaction were about 1.1 eV (530%) too low, the measured ones lay between our lowest and typical ones, and one of three orders was wrong. In small molecules all four functionals put such tops about 0.2 eV (15%) under CCSD(T)'s, so their agreement doesn't bound the error. A typical value is also unsure by about 0.2 eV (11 to 27%), from the choice of bonds. In films with a metal, a harder search moved values by up to 0.4 eV (about half their size), and a large molecule's typical ones by far more."], "members": [{"member": "H₂", "note": "The path's stretches weren't all joined by saddles' own descents, so it may have a further hump.", "r²SCAN+rVV10": 1.64, "r²SCAN": 1.76, "rev-vdW-DF2": 1.6, "PBE0-D3(BJ)": 1.61}, {"member": "NH₃", "r²SCAN+rVV10": 0.1, "r²SCAN": 0.33, "rev-vdW-DF2": 0.08, "PBE0-D3(BJ)": 0.1}, {"member": "H₂O", "note": "Of the 7 bonds studied, the molecule splits at another bond first at 1.", "r²SCAN+rVV10": 0.32, "r²SCAN": 0.52, "rev-vdW-DF2": 0.29, "PBE0-D3(BJ)": 0.42}, {"member": "CH₃OH", "note": "With the gas taken from the path's start, the film relaxes to a form 0.16 eV over its first, so energies over the bare film may be too high by as much, and the barrier off by as much. The path's stretches weren't all joined by saddles' own descents, so it may have a further hump.", "r²SCAN+rVV10": 0.02, "r²SCAN": 0.44, "rev-vdW-DF2": 0.06, "PBE0-D3(BJ)": 0.11}, {"member": "HF", "r²SCAN+rVV10": 0.47, "r²SCAN": 0.63, "rev-vdW-DF2": 0.62, "PBE0-D3(BJ)": 0.65}, {"member": "H₂S", "note": "With the gas taken from the path's start, the film relaxes to a form 0.16 eV over its first, so energies over the bare film may be too high by as much, and the barrier off by as much.", "r²SCAN+rVV10": 0.98, "r²SCAN": 1.35, "rev-vdW-DF2": 0.88, "PBE0-D3(BJ)": 0.99}, {"member": "HCl", "note": "The path's stretches weren't all joined by saddles' own descents, so it may have a further hump.", "r²SCAN+rVV10": 0.74, "r²SCAN": 1.03, "rev-vdW-DF2": 0.71, "PBE0-D3(BJ)": 0.82}, {"member": "HBr", "note": "The path's own end is only 0.05 eV under its top, so the way on to the products' lowest form may pass higher.", "r²SCAN+rVV10": 0.71, "r²SCAN": 1.06, "rev-vdW-DF2": 0.65, "PBE0-D3(BJ)": 0.69}], "agreement": {"margin": 0.1, "all methods": {"on_each_member's_sign": {"agree": 6, "disagree": 0, "too_close_to_tell": 2}, "on_each_pair's_order": {"agree": 23, "disagree": 0, "too_close_to_tell": 5}}, "r²SCAN against r²SCAN+rVV10": {"on_each_member's_sign": {"agree": 6, "disagree": 0, "too_close_to_tell": 2}, "on_each_pair's_order": {"agree": 25, "disagree": 0, "too_close_to_tell": 3}, "mean_difference": 0.268, "mean_absolute_difference_as_percent_of_the_mean_size": 43.0, "mean_absolute_difference_in_changes_between_members_as_percent_of_their_mean_size": 21.2}, "rev-vdW-DF2 against r²SCAN+rVV10": {"on_each_member's_sign": {"agree": 6, "disagree": 0, "too_close_to_tell": 2}, "on_each_pair's_order": {"agree": 24, "disagree": 0, "too_close_to_tell": 4}, "mean_difference": -0.0112, "mean_absolute_difference_as_percent_of_the_mean_size": 9.4, "mean_absolute_difference_in_changes_between_members_as_percent_of_their_mean_size": 13.4}, "PBE0-D3(BJ) against r²SCAN+rVV10": {"on_each_member's_sign": {"agree": 6, "disagree": 0, "too_close_to_tell": 2}, "on_each_pair's_order": {"agree": 25, "disagree": 0, "too_close_to_tell": 3}, "mean_difference": 0.0513, "mean_absolute_difference_as_percent_of_the_mean_size": 10.2, "mean_absolute_difference_in_changes_between_members_as_percent_of_their_mean_size": 14.0}}}, {"quantity": "the barrier at the bond with the lowest top, in eV", "methods_and_checks": ["Plane-wave PAW DFT in VASP 6.6.1, at Γ, in periodic amorphous cells with no surface, which a learned potential quenched or annealed and DFT relaxed. The learned potential PET-MAD searched the bonds, and r²SCAN+rVV10 repeated a few. The other methods are single points at its structures. A molecule H–Y splits across a bond M–X, to give M–Y and X–H. It reacts, with no second one to help it, and energies have no zero-point term. A top is a path's highest saddle, and its barrier counts from the lowest minimum found before it, inside the film. A lowest value is among the few bonds that DFT repeated, and a typical one is a mean over about three near the potential's median. Energies over the free gas include the strain of making room in a cell of fixed volume, which a surface would spare, and which can outweigh the bonds' own energies in a dense film or for a large molecule. At a metal, Y usually ends among several cations, of which M is only one and needn't be the nearest, so a film's different bonds can give much the same products. In a silicate X may have no second Si, so that the reaction there cuts no bridge between two Si. These reactions missed our thin check against measurements: the lowest energies of reaction were about 1.1 eV (530%) too low, the measured ones lay between our lowest and typical ones, and one of three orders was wrong. In small molecules all four functionals put such tops about 0.2 eV (15%) under CCSD(T)'s, so their agreement doesn't bound the error. A typical value is also unsure by about 0.2 eV (11 to 27%), from the choice of bonds. In films with a metal, a harder search moved values by up to 0.4 eV (about half their size), and a large molecule's typical ones by far more."], "members": [{"member": "H₂", "note": "The path's stretches weren't all joined by saddles' own descents, so it may have a further hump.", "r²SCAN+rVV10": 1.53, "r²SCAN": 1.55, "rev-vdW-DF2": 1.42, "PBE0-D3(BJ)": 1.49}, {"member": "NH₃", "r²SCAN+rVV10": 0.64, "r²SCAN": 0.64, "rev-vdW-DF2": 0.61, "PBE0-D3(BJ)": 0.63}, {"member": "H₂O", "note": "Of the 7 bonds studied, the molecule splits at another bond first at 1.", "r²SCAN+rVV10": 1.3, "r²SCAN": 1.3, "rev-vdW-DF2": 1.24, "PBE0-D3(BJ)": 1.33}, {"member": "CH₃OH", "note": "With the gas taken from the path's start, the film relaxes to a form 0.16 eV over its first, so energies over the bare film may be too high by as much, and the barrier off by as much. The path's stretches weren't all joined by saddles' own descents, so it may have a further hump.", "r²SCAN+rVV10": 0.64, "r²SCAN": 0.66, "rev-vdW-DF2": 0.6, "PBE0-D3(BJ)": 0.65}, {"member": "HF", "r²SCAN+rVV10": 0.89, "r²SCAN": 0.89, "rev-vdW-DF2": 0.86, "PBE0-D3(BJ)": 0.91}, {"member": "H₂S", "note": "With the gas taken from the path's start, the film relaxes to a form 0.16 eV over its first, so energies over the bare film may be too high by as much, and the barrier off by as much.", "r²SCAN+rVV10": 1.31, "r²SCAN": 1.35, "rev-vdW-DF2": 1.14, "PBE0-D3(BJ)": 1.32}, {"member": "HCl", "note": "The path's stretches weren't all joined by saddles' own descents, so it may have a further hump.", "r²SCAN+rVV10": 1.33, "r²SCAN": 1.36, "rev-vdW-DF2": 1.21, "PBE0-D3(BJ)": 1.37}, {"member": "HBr", "note": "The path's own end is only 0.05 eV under its top, so the way on to the products' lowest form may pass higher.", "r²SCAN+rVV10": 1.05, "r²SCAN": 1.05, "rev-vdW-DF2": 0.88, "PBE0-D3(BJ)": 1.01}], "agreement": {"margin": 0.1, "all methods": {"on_each_member's_sign": {"agree": 8, "disagree": 0}, "on_each_pair's_order": {"agree": 23, "disagree": 0, "too_close_to_tell": 5}}, "r²SCAN against r²SCAN+rVV10": {"on_each_member's_sign": {"agree": 8, "disagree": 0}, "on_each_pair's_order": {"agree": 24, "disagree": 0, "too_close_to_tell": 4}, "mean_difference": 0.0138, "mean_absolute_difference_as_percent_of_the_mean_size": 1.3, "mean_absolute_difference_in_changes_between_members_as_percent_of_their_mean_size": 4.6}, "rev-vdW-DF2 against r²SCAN+rVV10": {"on_each_member's_sign": {"agree": 8, "disagree": 0}, "on_each_pair's_order": {"agree": 23, "disagree": 0, "too_close_to_tell": 5}, "mean_difference": -0.0913, "mean_absolute_difference_as_percent_of_the_mean_size": 8.4, "mean_absolute_difference_in_changes_between_members_as_percent_of_their_mean_size": 17.6}, "PBE0-D3(BJ) against r²SCAN+rVV10": {"on_each_member's_sign": {"agree": 8, "disagree": 0}, "on_each_pair's_order": {"agree": 23, "disagree": 0, "too_close_to_tell": 5}, "mean_difference": 0.0025, "mean_absolute_difference_as_percent_of_the_mean_size": 2.3, "mean_absolute_difference_in_changes_between_members_as_percent_of_their_mean_size": 8.9}}}, {"quantity": "the lowest energy of reaction, in eV", "methods_and_checks": ["Plane-wave PAW DFT in VASP 6.6.1, at Γ, in periodic amorphous cells with no surface, which a learned potential quenched or annealed and DFT relaxed. The learned potential PET-MAD searched the bonds, and r²SCAN+rVV10 repeated a few. The other methods are single points at its structures. A molecule H–Y splits across a bond M–X, to give M–Y and X–H. It reacts, with no second one to help it, and energies have no zero-point term. A top is a path's highest saddle, and its barrier counts from the lowest minimum found before it, inside the film. A lowest value is among the few bonds that DFT repeated, and a typical one is a mean over about three near the potential's median. Energies over the free gas include the strain of making room in a cell of fixed volume, which a surface would spare, and which can outweigh the bonds' own energies in a dense film or for a large molecule. At a metal, Y usually ends among several cations, of which M is only one and needn't be the nearest, so a film's different bonds can give much the same products. In a silicate X may have no second Si, so that the reaction there cuts no bridge between two Si. These reactions missed our thin check against measurements: the lowest energies of reaction were about 1.1 eV (530%) too low, the measured ones lay between our lowest and typical ones, and one of three orders was wrong. In small molecules all four functionals put such tops about 0.2 eV (15%) under CCSD(T)'s, so their agreement doesn't bound the error. A typical value is also unsure by about 0.2 eV (11 to 27%), from the choice of bonds. In films with a metal, a harder search moved values by up to 0.4 eV (about half their size), and a large molecule's typical ones by far more."], "members": [{"member": "H₂", "note": "With the gas taken from the path's start, the film relaxes to a form 0.16 eV over its first, so energies over the bare film may be too high by as much, and the barrier off by as much.", "r²SCAN+rVV10": 0.49, "r²SCAN": 0.61, "rev-vdW-DF2": 0.45, "PBE0-D3(BJ)": 0.4}, {"member": "NH₃", "r²SCAN+rVV10": -0.25, "r²SCAN": -0.04, "rev-vdW-DF2": -0.08, "PBE0-D3(BJ)": -0.3}, {"member": "H₂O", "r²SCAN+rVV10": -0.7, "r²SCAN": -0.54, "rev-vdW-DF2": -0.47, "PBE0-D3(BJ)": -0.68}, {"member": "CH₃OH", "r²SCAN+rVV10": -0.74, "r²SCAN": -0.35, "rev-vdW-DF2": -0.58, "PBE0-D3(BJ)": -0.64}, {"member": "HF", "r²SCAN+rVV10": -0.76, "r²SCAN": -0.62, "rev-vdW-DF2": -0.63, "PBE0-D3(BJ)": -0.6}, {"member": "H₂S", "r²SCAN+rVV10": 0.06, "r²SCAN": 0.4, "rev-vdW-DF2": 0.15, "PBE0-D3(BJ)": 0.02}, {"member": "HCl", "r²SCAN+rVV10": -0.3, "r²SCAN": -0.01, "rev-vdW-DF2": -0.14, "PBE0-D3(BJ)": -0.27}, {"member": "HBr", "r²SCAN+rVV10": -0.19, "r²SCAN": 0.15, "rev-vdW-DF2": -0.04, "PBE0-D3(BJ)": -0.22}], "agreement": {"margin": 0.1, "all methods": {"on_each_member's_sign": {"agree": 4, "disagree": 1, "too_close_to_tell": 3}, "on_each_pair's_order": {"agree": 22, "disagree": 1, "too_close_to_tell": 5}}, "r²SCAN against r²SCAN+rVV10": {"on_each_member's_sign": {"agree": 4, "disagree": 1, "too_close_to_tell": 3}, "on_each_pair's_order": {"agree": 23, "disagree": 0, "too_close_to_tell": 5}, "mean_difference": 0.249, "mean_absolute_difference_as_percent_of_the_mean_size": 57.0, "mean_absolute_difference_in_changes_between_members_as_percent_of_their_mean_size": 24.5}, "rev-vdW-DF2 against r²SCAN+rVV10": {"on_each_member's_sign": {"agree": 5, "disagree": 0, "too_close_to_tell": 3}, "on_each_pair's_order": {"agree": 22, "disagree": 0, "too_close_to_tell": 6}, "mean_difference": 0.131, "mean_absolute_difference_as_percent_of_the_mean_size": 32.4, "mean_absolute_difference_in_changes_between_members_as_percent_of_their_mean_size": 16.7}, "PBE0-D3(BJ) against r²SCAN+rVV10": {"on_each_member's_sign": {"agree": 7, "disagree": 0, "too_close_to_tell": 1}, "on_each_pair's_order": {"agree": 22, "disagree": 0, "too_close_to_tell": 6}, "mean_difference": 0.0125, "mean_absolute_difference_as_percent_of_the_mean_size": 14.9, "mean_absolute_difference_in_changes_between_members_as_percent_of_their_mean_size": 19.3}}}, {"quantity": "a typical top over the free gas, in eV", "methods_and_checks": ["Plane-wave PAW DFT in VASP 6.6.1, at Γ, in periodic amorphous cells with no surface, which a learned potential quenched or annealed and DFT relaxed. The learned potential PET-MAD searched the bonds, and r²SCAN+rVV10 repeated a few. The other methods are single points at its structures. A molecule H–Y splits across a bond M–X, to give M–Y and X–H. It reacts, with no second one to help it, and energies have no zero-point term. A top is a path's highest saddle, and its barrier counts from the lowest minimum found before it, inside the film. A lowest value is among the few bonds that DFT repeated, and a typical one is a mean over about three near the potential's median. Energies over the free gas include the strain of making room in a cell of fixed volume, which a surface would spare, and which can outweigh the bonds' own energies in a dense film or for a large molecule. At a metal, Y usually ends among several cations, of which M is only one and needn't be the nearest, so a film's different bonds can give much the same products. In a silicate X may have no second Si, so that the reaction there cuts no bridge between two Si. These reactions missed our thin check against measurements: the lowest energies of reaction were about 1.1 eV (530%) too low, the measured ones lay between our lowest and typical ones, and one of three orders was wrong. In small molecules all four functionals put such tops about 0.2 eV (15%) under CCSD(T)'s, so their agreement doesn't bound the error. A typical value is also unsure by about 0.2 eV (11 to 27%), from the choice of bonds. In films with a metal, a harder search moved values by up to 0.4 eV (about half their size), and a large molecule's typical ones by far more."], "members": [{"member": "H₂", "note": "It's over 3 bonds. A doubt at one of them: The path's stretches weren't all joined by saddles' own descents, so it may have a further hump.", "r²SCAN+rVV10": 2.65, "r²SCAN": 2.75, "rev-vdW-DF2": 2.6, "PBE0-D3(BJ)": 2.59}, {"member": "NH₃", "note": "It's over 3 bonds. A doubt at one of them: The path's own end is only 0.17 eV under its top, so the way on to the products' lowest form may pass higher.", "r²SCAN+rVV10": 1.69, "r²SCAN": 1.95, "rev-vdW-DF2": 1.59, "PBE0-D3(BJ)": 1.76}, {"member": "H₂O", "note": "It's over 3 bonds. A doubt at one of them: The path's stretches weren't all joined by saddles' own descents, so it may have a further hump.", "r²SCAN+rVV10": 1.24, "r²SCAN": 1.45, "rev-vdW-DF2": 1.26, "PBE0-D3(BJ)": 1.38}, {"member": "CH₃OH", "note": "It's over 3 bonds. A doubt at one of them: The path's stretches weren't all joined by saddles' own descents, so it may have a further hump.", "r²SCAN+rVV10": 1.64, "r²SCAN": 2.05, "rev-vdW-DF2": 1.73, "PBE0-D3(BJ)": 1.76}, {"member": "HF", "note": "It's over 3 bonds.", "r²SCAN+rVV10": 0.91, "r²SCAN": 1.07, "rev-vdW-DF2": 1.0, "PBE0-D3(BJ)": 1.07}, {"member": "H₂S", "note": "It's over 3 bonds.", "r²SCAN+rVV10": 2.18, "r²SCAN": 2.54, "rev-vdW-DF2": 2.16, "PBE0-D3(BJ)": 2.15}, {"member": "HCl", "note": "It's over 3 bonds. M and X stay bonded at 1 of them.", "r²SCAN+rVV10": 1.53, "r²SCAN": 1.84, "rev-vdW-DF2": 1.59, "PBE0-D3(BJ)": 1.59}, {"member": "HBr", "note": "It's over 3 bonds. M and X stay bonded at 1 of them.", "r²SCAN+rVV10": 1.69, "r²SCAN": 2.04, "rev-vdW-DF2": 1.72, "PBE0-D3(BJ)": 1.72}], "agreement": {"margin": 0.1, "all methods": {"on_each_member's_sign": {"agree": 8, "disagree": 0}, "on_each_pair's_order": {"agree": 24, "disagree": 0, "too_close_to_tell": 4}}, "r²SCAN against r²SCAN+rVV10": {"on_each_member's_sign": {"agree": 8, "disagree": 0}, "on_each_pair's_order": {"agree": 25, "disagree": 0, "too_close_to_tell": 3}, "mean_difference": 0.27, "mean_absolute_difference_as_percent_of_the_mean_size": 16.0, "mean_absolute_difference_in_changes_between_members_as_percent_of_their_mean_size": 20.9}, "rev-vdW-DF2 against r²SCAN+rVV10": {"on_each_member's_sign": {"agree": 8, "disagree": 0}, "on_each_pair's_order": {"agree": 24, "disagree": 0, "too_close_to_tell": 4}, "mean_difference": 0.015, "mean_absolute_difference_as_percent_of_the_mean_size": 3.4, "mean_absolute_difference_in_changes_between_members_as_percent_of_their_mean_size": 13.1}, "PBE0-D3(BJ) against r²SCAN+rVV10": {"on_each_member's_sign": {"agree": 8, "disagree": 0}, "on_each_pair's_order": {"agree": 25, "disagree": 0, "too_close_to_tell": 3}, "mean_difference": 0.0612, "mean_absolute_difference_as_percent_of_the_mean_size": 5.0, "mean_absolute_difference_in_changes_between_members_as_percent_of_their_mean_size": 15.3}}}, {"quantity": "a typical barrier, in eV", "methods_and_checks": ["Plane-wave PAW DFT in VASP 6.6.1, at Γ, in periodic amorphous cells with no surface, which a learned potential quenched or annealed and DFT relaxed. The learned potential PET-MAD searched the bonds, and r²SCAN+rVV10 repeated a few. The other methods are single points at its structures. A molecule H–Y splits across a bond M–X, to give M–Y and X–H. It reacts, with no second one to help it, and energies have no zero-point term. A top is a path's highest saddle, and its barrier counts from the lowest minimum found before it, inside the film. A lowest value is among the few bonds that DFT repeated, and a typical one is a mean over about three near the potential's median. Energies over the free gas include the strain of making room in a cell of fixed volume, which a surface would spare, and which can outweigh the bonds' own energies in a dense film or for a large molecule. At a metal, Y usually ends among several cations, of which M is only one and needn't be the nearest, so a film's different bonds can give much the same products. In a silicate X may have no second Si, so that the reaction there cuts no bridge between two Si. These reactions missed our thin check against measurements: the lowest energies of reaction were about 1.1 eV (530%) too low, the measured ones lay between our lowest and typical ones, and one of three orders was wrong. In small molecules all four functionals put such tops about 0.2 eV (15%) under CCSD(T)'s, so their agreement doesn't bound the error. A typical value is also unsure by about 0.2 eV (11 to 27%), from the choice of bonds. In films with a metal, a harder search moved values by up to 0.4 eV (about half their size), and a large molecule's typical ones by far more."], "members": [{"member": "H₂", "note": "It's over 3 bonds. A doubt at one of them: The path's stretches weren't all joined by saddles' own descents, so it may have a further hump.", "r²SCAN+rVV10": 2.58, "r²SCAN": 2.58, "rev-vdW-DF2": 2.49, "PBE0-D3(BJ)": 2.54}, {"member": "NH₃", "note": "It's over 3 bonds. A doubt at one of them: The path's own end is only 0.17 eV under its top, so the way on to the products' lowest form may pass higher.", "r²SCAN+rVV10": 2.31, "r²SCAN": 2.33, "rev-vdW-DF2": 2.17, "PBE0-D3(BJ)": 2.36}, {"member": "H₂O", "note": "It's over 3 bonds. A doubt at one of them: The path's stretches weren't all joined by saddles' own descents, so it may have a further hump.", "r²SCAN+rVV10": 1.8, "r²SCAN": 1.81, "rev-vdW-DF2": 1.71, "PBE0-D3(BJ)": 1.85}, {"member": "CH₃OH", "note": "It's over 3 bonds. A doubt at one of them: The path's stretches weren't all joined by saddles' own descents, so it may have a further hump.", "r²SCAN+rVV10": 1.63, "r²SCAN": 1.63, "rev-vdW-DF2": 1.55, "PBE0-D3(BJ)": 1.62}, {"member": "HF", "note": "It's over 3 bonds.", "r²SCAN+rVV10": 1.27, "r²SCAN": 1.28, "rev-vdW-DF2": 1.23, "PBE0-D3(BJ)": 1.31}, {"member": "H₂S", "note": "It's over 3 bonds.", "r²SCAN+rVV10": 2.01, "r²SCAN": 2.01, "rev-vdW-DF2": 1.86, "PBE0-D3(BJ)": 1.98}, {"member": "HCl", "note": "It's over 3 bonds. M and X stay bonded at 1 of them.", "r²SCAN+rVV10": 1.96, "r²SCAN": 1.98, "rev-vdW-DF2": 1.91, "PBE0-D3(BJ)": 1.97}, {"member": "HBr", "note": "It's over 3 bonds. M and X stay bonded at 1 of them.", "r²SCAN+rVV10": 2.02, "r²SCAN": 2.06, "rev-vdW-DF2": 1.96, "PBE0-D3(BJ)": 2.05}], "agreement": {"margin": 0.1, "all methods": {"on_each_member's_sign": {"agree": 8, "disagree": 0}, "on_each_pair's_order": {"agree": 25, "disagree": 0, "too_close_to_tell": 3}}, "r²SCAN against r²SCAN+rVV10": {"on_each_member's_sign": {"agree": 8, "disagree": 0}, "on_each_pair's_order": {"agree": 25, "disagree": 0, "too_close_to_tell": 3}, "mean_difference": 0.0125, "mean_absolute_difference_as_percent_of_the_mean_size": 0.6, "mean_absolute_difference_in_changes_between_members_as_percent_of_their_mean_size": 3.3}, "rev-vdW-DF2 against r²SCAN+rVV10": {"on_each_member's_sign": {"agree": 8, "disagree": 0}, "on_each_pair's_order": {"agree": 25, "disagree": 0, "too_close_to_tell": 3}, "mean_difference": -0.0875, "mean_absolute_difference_as_percent_of_the_mean_size": 4.5, "mean_absolute_difference_in_changes_between_members_as_percent_of_their_mean_size": 9.9}, "PBE0-D3(BJ) against r²SCAN+rVV10": {"on_each_member's_sign": {"agree": 8, "disagree": 0}, "on_each_pair's_order": {"agree": 25, "disagree": 0, "too_close_to_tell": 3}, "mean_difference": 0.0125, "mean_absolute_difference_as_percent_of_the_mean_size": 1.7, "mean_absolute_difference_in_changes_between_members_as_percent_of_their_mean_size": 9.0}}}, {"quantity": "a typical energy of reaction, in eV", "methods_and_checks": ["Plane-wave PAW DFT in VASP 6.6.1, at Γ, in periodic amorphous cells with no surface, which a learned potential quenched or annealed and DFT relaxed. The learned potential PET-MAD searched the bonds, and r²SCAN+rVV10 repeated a few. The other methods are single points at its structures. A molecule H–Y splits across a bond M–X, to give M–Y and X–H. It reacts, with no second one to help it, and energies have no zero-point term. A top is a path's highest saddle, and its barrier counts from the lowest minimum found before it, inside the film. A lowest value is among the few bonds that DFT repeated, and a typical one is a mean over about three near the potential's median. Energies over the free gas include the strain of making room in a cell of fixed volume, which a surface would spare, and which can outweigh the bonds' own energies in a dense film or for a large molecule. At a metal, Y usually ends among several cations, of which M is only one and needn't be the nearest, so a film's different bonds can give much the same products. In a silicate X may have no second Si, so that the reaction there cuts no bridge between two Si. These reactions missed our thin check against measurements: the lowest energies of reaction were about 1.1 eV (530%) too low, the measured ones lay between our lowest and typical ones, and one of three orders was wrong. In small molecules all four functionals put such tops about 0.2 eV (15%) under CCSD(T)'s, so their agreement doesn't bound the error. A typical value is also unsure by about 0.2 eV (11 to 27%), from the choice of bonds. In films with a metal, a harder search moved values by up to 0.4 eV (about half their size), and a large molecule's typical ones by far more."], "members": [{"member": "H₂", "note": "It's over 3 bonds.", "r²SCAN+rVV10": 1.32, "r²SCAN": 1.44, "rev-vdW-DF2": 1.22, "PBE0-D3(BJ)": 1.26}, {"member": "NH₃", "note": "It's over 3 bonds.", "r²SCAN+rVV10": 0.75, "r²SCAN": 1.02, "rev-vdW-DF2": 0.77, "PBE0-D3(BJ)": 0.79}, {"member": "H₂O", "note": "It's over 3 bonds.", "r²SCAN+rVV10": 0.23, "r²SCAN": 0.45, "rev-vdW-DF2": 0.24, "PBE0-D3(BJ)": 0.37}, {"member": "CH₃OH", "note": "It's over 3 bonds.", "r²SCAN+rVV10": 0.41, "r²SCAN": 0.84, "rev-vdW-DF2": 0.5, "PBE0-D3(BJ)": 0.57}, {"member": "HF", "note": "It's over 3 bonds.", "r²SCAN+rVV10": -0.09, "r²SCAN": 0.08, "rev-vdW-DF2": 0.04, "PBE0-D3(BJ)": 0.09}, {"member": "H₂S", "note": "It's over 3 bonds.", "r²SCAN+rVV10": 1.37, "r²SCAN": 1.73, "rev-vdW-DF2": 1.38, "PBE0-D3(BJ)": 1.34}, {"member": "HCl", "note": "It's over 3 bonds. M and X stay bonded at 1 of them.", "r²SCAN+rVV10": 1.09, "r²SCAN": 1.41, "rev-vdW-DF2": 1.14, "PBE0-D3(BJ)": 1.15}, {"member": "HBr", "note": "It's over 3 bonds. M and X stay bonded at 1 of them.", "r²SCAN+rVV10": 1.11, "r²SCAN": 1.46, "rev-vdW-DF2": 1.09, "PBE0-D3(BJ)": 1.1}], "agreement": {"margin": 0.1, "all methods": {"on_each_member's_sign": {"agree": 7, "disagree": 0, "too_close_to_tell": 1}, "on_each_pair's_order": {"agree": 24, "disagree": 0, "too_close_to_tell": 4}}, "r²SCAN against r²SCAN+rVV10": {"on_each_member's_sign": {"agree": 7, "disagree": 0, "too_close_to_tell": 1}, "on_each_pair's_order": {"agree": 24, "disagree": 0, "too_close_to_tell": 4}, "mean_difference": 0.28, "mean_absolute_difference_as_percent_of_the_mean_size": 35.2, "mean_absolute_difference_in_changes_between_members_as_percent_of_their_mean_size": 19.7}, "rev-vdW-DF2 against r²SCAN+rVV10": {"on_each_member's_sign": {"agree": 7, "disagree": 0, "too_close_to_tell": 1}, "on_each_pair's_order": {"agree": 25, "disagree": 0, "too_close_to_tell": 3}, "mean_difference": 0.0237, "mean_absolute_difference_as_percent_of_the_mean_size": 6.8, "mean_absolute_difference_in_changes_between_members_as_percent_of_their_mean_size": 12.6}, "PBE0-D3(BJ) against r²SCAN+rVV10": {"on_each_member's_sign": {"agree": 7, "disagree": 0, "too_close_to_tell": 1}, "on_each_pair's_order": {"agree": 26, "disagree": 0, "too_close_to_tell": 2}, "mean_difference": 0.06, "mean_absolute_difference_as_percent_of_the_mean_size": 10.7, "mean_absolute_difference_in_changes_between_members_as_percent_of_their_mean_size": 17.1}}}]}